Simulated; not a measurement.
{"formula": "KSrPO4", "space_group": "Pnma", "property": "surface energy and band edges", "of": {"face": "(1 0 1)", "termination": "2 O, with K at 0.14 Å beneath it as cut"}, "method": {"name": "r²SCAN on a slab, with HSE06 for the band edges that are marked so", "program": "dft", "known_error": "In our tests on ten faces, ionisation energies were on average 0.4 eV off in HSE06 and 0.8 in r²SCAN, and up to 1.1 and 1.7 too low (MgO), and seven faces' affinities 0.3 and 0.4 eV off on average, and up to 0.9 and 1.2; the surface energy is untested."}, "notes": ["The band edges are the crystal's own, and leave out the face's states in the gap.", "The cut breaks 23.8 K–O (2.94 to 3.05 Å) and 8.9 Sr–O (2.57 to 2.67 Å) bonds per nm², for the two new faces together.", "The slab is bare and stoichiometric. A learned potential (PET-OMat) chose its cut and starting positions, from which r²SCAN relaxed it, with its middle held. A reconstruction may have been missed.", "The remaining notes are on the crystal's structure and ground state.", "The gap in r²SCAN is typically 20 to 30% too narrow, by our tests."], "caution": "Some of these results are doubtful; see the notes after them.", "structure": {"cell": {"a": 7.347, "b": 5.549, "c": 9.631}, "sites": [["K", "4c", 0.1571, 0.25, 0.085], ["Sr", "4c", 0.4964, 0.25, 0.8035], ["P", "4c", 0.2279, 0.25, 0.4173], ["O", "4c", 0.0184, 0.25, 0.4237], ["O", "4c", 0.3059, 0.25, 0.5671], ["O", "8d", 0.207, 0.5215, 0.8402]], "relaxed_in": "r²SCAN", "starting_structure": "a measured one from the Crystallography Open Database", "slab": {"atoms": 84, "thickness_A": 17.5, "surface_cell": {"a": 5.55, "b": 12.11, "gamma": 90.0}}}, "values": {"surface_energy_J_per_m2": 0.65, "ionisation_energy_eV": 5.78, "electron_affinity_eV": -0.32, "ionisation_energy_hse06_eV": 6.58, "electron_affinity_hse06_eV": -0.52, "gap_at_face_eV": 3.74, "filled_surface_states_above_valence_top_eV": 0.74, "empty_surface_states_below_conduction_bottom_eV": 1.61, "tensile_surface_stress_averaged_over_directions_N_per_m": 0.6, "outer_atoms_move_out_from_slab_middle_A": {"O": -0.12}}, "ground_state": {"method": "r²SCAN", "program": "dft", "energy_above_hull_meV_per_atom": 0, "magnetic_order": "none"}, "notes_on_the_results": {"notes": ["The lowest of the face's empty states lies only 1.29 eV under the vacuum level, and so may reach well outside the face.", "The gap is wider than any in our tests, so the band edges may be off by more than in those."]}, "run_times": {"this_property": ["The learned potential PET-OMat, first guess at the structure, which DFT may not use (28 atoms): 11 s on 4 vCPUs (AMD EPYC).", "The learned potential PET-OMat, screening and relaxations of candidate slabs, 3 runs (at most 128 atoms): from 3.6 min (1 face) to 24 min (13 faces) on 16 vCPUs (AMD EPYC), summing to 32 min.", "r²SCAN relaxation in a fixed cell, 6 runs (cell with vacuum): from 24 s (56 atoms, 9 k-points, 5 steps) to 83 s (168 atoms, 4 k-points, 5 steps) on 16 vCPUs (AMD EPYC), summing to 4.7 min.", "r²SCAN single point, 7 runs (cell with vacuum): from 22 s (56 atoms, 8 k-points) to 1.7 min (168 atoms, 6 k-points) on 16 vCPUs (AMD EPYC), summing to 4.7 min.", "r²SCAN single point, 5 runs: from 16 s (28 atoms, 36 k-points) to 40 s (56 atoms, 6 k-points, cell with vacuum) on 4 vCPUs (AMD EPYC), summing to 2.1 min.", "r²SCAN single point with band energies, 3 runs (cell with vacuum): from 89 s (84 atoms, 8 k-points, bands at 18 k-points) to 4.1 min (168 atoms, 6 k-points, bands at 12 k-points) on 16 vCPUs (AMD EPYC), summing to 7.2 min.", "r²SCAN single point with band energies, 2 runs (28 atoms, bands at 1 k-point): 14 s (24 k-points) and 16 s (18 k-points) on 4 vCPUs (AMD EPYC).", "HSE06 single point with band energies (28 atoms, 18 k-points, bands at 1 k-point): 21 s on 16 vCPUs (AMD EPYC).", "HSE06 single point, 3 runs (cell with vacuum): from 42 s (56 atoms, 3 k-points) to 2.6 min (112 atoms, 2 k-points) on 16 vCPUs (AMD EPYC), summing to 4.4 min.", "Together these used 14 vCPU-hours.", "These runs were for 3 cuts of its faces together."]}}